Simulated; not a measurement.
{"material": "amorphous SiO₂/largely crystalline HfO₂ with an oxide layer of 50% Dy and 50% Li", "family": "dipole layers between amorphous silica and largely crystalline hafnia", "design": {"dopant": "Li", "codopant": "Dy", "share": 50}, "added_cations_1e14_per_cm2": {"Dy": 3.63, "Li": 3.63}, "method": "Learned potentials made this structure. NEP89 quenched the two films, and PET-MAD relaxed them, and then, with every mass set to 25 u, melted the middle of the stack at 5000 K, held it at 3200 K for 4.5 ps, cooled it to 1400 K in 9 ps and then to 100 K, and relaxed it. r²SCAN in our DFT code at 500 eV (PAW, Γ point, dipole correction) then relaxed it for up to 12 steps, towards 0.12 eV/Å. Atoms tagged 0 stayed where the potentials put them, and those tagged 2 moved as one body. The undoped stacks' and crystalline oxides' values were calculated beforehand in our DFT code, with the same PAW files. A threshold shift is the vacuum step of a blank, which is the same stack with a layer of HfO₂, less this stack's. The learned potential is poor for open 4f shells, so it melted Y in place of Dy, and only the DFT relaxation tells the two apart. There Dy is trivalent, with its 4f electrons held in the core, so their levels are left out of the gap.", "check_against_measurements": "This method missed its check: for six elements, differences between mean shifts were 0.32 V off, where 0.25 was allowed and predicting no change gives 0.44. That supports a large change's direction, and not its size. The other quantities are unchecked. Measured with Dy alone, in other stacks: about −0.25 V from a 1 nm cap, of which an unknown share reached the interface (Van Elshocht et al., Journal of Vacuum Science and Technology B 27, 209, 2009). No measured shift was compared for Li.", "limits": "There is no silicon channel, gate metal or fixed charge, and the layer was put at the interface by hand. The potentials have no explicit long-range electrostatics. PET-MAD's energies favour large dipoles more than r²SCAN's do, so it probably exaggerates differences between layers. The slab's free faces can set its gap. The melt's height is fixed by an assumed volume for each oxide, which the added thickness mostly repeats.", "note": "This is one small glass. Its step scatters from glass to glass by 0.6 to 1.2 V, depending on the layer, so only the mean of many is a prediction. A state's shares are as our DFT code divides it among the atoms, and another division would give other shares.", "caution": "Some of these results are doubtful; see the notes after them.", "zero_of_the_shifts": "The blank only adds HfO₂ to HfO₂, which should shift nothing, yet its vacuum step lies 0.26 ± 0.05 V from that of the stack with no layer, for an unknown cause. So the zero of these shifts is unsure by about that much, and those from the blank were mostly more negative than the measured ones.", "threshold_shift_of_all_cells_V": {"mean": -0.614, "standard_error": 0.071, "cells": 128, "mean_from_the_stack_with_no_layer": -0.349}, "r2SCAN": {"vacuum_step_hafnia_less_silica_eV": -1.026, "slab_gap_eV": 4.274, "highest_filled_state_shares": {"Si": 0.0, "O": 0.94, "Hf": 0.05, "Dy": 0.0, "Li": 0.01}, "lowest_empty_state_shares": {"Si": 0.01, "O": 0.46, "Hf": 0.52, "Dy": 0.01, "Li": 0.01}, "threshold_shift_V": 0.175, "largest_force_left_eV_per_angstrom": 0.111, "dopants": {"Dy": {"effective_coordination_number": 4.86, "oxygen_bond_angstrom": 2.249, "share_of_its_oxygens_on_Si": 0.67, "share_of_its_oxygens_on_Hf": 0.39}, "Li": {"effective_coordination_number": 3.79, "oxygen_bond_angstrom": 1.971, "share_of_its_oxygens_on_Si": 0.56, "share_of_its_oxygens_on_Hf": 0.62}}, "Si_O_Si_bridges": 41, "oxygens_on_one_Si": 14, "O_O_bonds": 0}, "structure_from_the_learned_potentials": {"cell_angstrom": [10.5, 10.5, 28.0], "elements": "Si O Si O O O O O O Si O O O O Si Si O Si O Si O O O O Si O Si Si O O Si O O Si Si Si O O O Si O Si O O O Si Si Si Si O O O O O O O O O O O Si Si O O Si O O Si O O O O O O O Hf Hf O O Hf O O O Hf O O Hf O Hf O O Hf O Hf O O Hf Hf O O Hf O O Hf O O O O Hf Hf Hf O O O O O Hf O Hf O O O O O O O O Hf Hf O O O Hf Hf Hf O O O O O O Hf Hf O Dy O Dy O Dy O O O O O Li O Li Li Dy Li", "tags": "0001010000110101000111100111100111110110010100100001100100011101111000111121211111212121212121111122121121212222111221222221121112212212122212221111111111111111", "positions_angstrom": [[9.522, 5.212, 6.312], [1.116, 10.161, 7.522], [8.882, 2.516, 6.305], [3.252, 2.193, 14.612], [2.77, 6.05, 5.479], [8.274, 2.278, 12.914], [8.828, 3.955, 5.528], [6.67, 3.954, 8.878], [2.35, 8.626, 5.597], [1.227, 9.735, 5.933], [2.367, 1.603, 16.934], [4.979, 5.091, 15.308], [7.623, 1.512, 6.038], [4.163, 8.234, 9.929], [9.323, 7.994, 6.251], [3.498, 4.383, 9.016], [2.025, 3.406, 5.217], [4.542, 7.228, 8.762], [2.175, 1.933, 7.268], [1.942, 1.513, 15.299], [8.569, 0.757, 10.622], [0.782, 1.917, 9.396], [1.587, 10.419, 15.329], [5.944, 7.46, 7.944], [6.15, 8.318, 6.564], [2.177, 9.939, 11.981], [9.735, 5.016, 11.1], [10.279, 7.742, 9.397], [2.716, 0.249, 9.447], [8.635, 5.38, 7.679], [1.447, 2.0, 5.81], [6.619, 9.566, 10.164], [6.474, 2.231, 10.822], [5.688, 9.818, 11.501], [8.845, 6.082, 13.968], [1.358, 2.982, 10.539], [1.71, 0.561, 5.09], [4.338, 3.064, 9.414], [4.515, 0.404, 11.219], [3.375, 7.465, 6.048], [9.518, 6.581, 5.469], [7.598, 1.468, 11.741], [7.717, 8.217, 6.144], [4.361, 5.717, 9.348], [3.365, 7.484, 7.673], [2.111, 4.739, 6.193], [1.484, 6.471, 14.079], [8.258, 4.146, 8.655], [6.875, 0.624, 7.204], [3.033, 4.495, 7.489], [9.944, 7.774, 7.758], [6.792, 0.172, 12.478], [2.353, 2.045, 11.424], [5.924, 9.937, 6.656], [8.842, 2.826, 7.903], [9.158, 8.811, 9.927], [4.935, 7.755, 5.592], [0.576, 4.932, 6.691], [10.242, 9.147, 5.563], [1.28, 8.114, 9.813], [8.121, 10.013, 9.664], [5.89, 2.64, 9.373], [5.98, 1.523, 8.196], [10.063, 6.313, 10.184], [2.911, 0.545, 11.102], [0.307, 3.82, 11.445], [8.728, 4.186, 10.168], [1.67, 0.915, 8.42], [10.326, 1.927, 5.933], [8.086, 10.448, 8.049], [2.149, 4.231, 9.867], [10.326, 6.755, 14.278], [8.607, 10.288, 15.206], [10.081, 6.079, 17.365], [1.439, 4.651, 22.906], [1.335, 10.276, 17.594], [8.445, 6.096, 21.376], [10.163, 0.958, 17.329], [6.802, 9.027, 17.011], [10.262, 7.519, 18.738], [7.807, 7.318, 14.162], [8.407, 4.907, 15.013], [6.688, 2.26, 20.9], [10.065, 2.497, 18.715], [1.433, 2.207, 22.843], [8.378, 6.34, 19.253], [3.188, 3.503, 22.482], [1.513, 6.425, 19.266], [6.689, 3.51, 22.486], [1.25, 3.618, 18.73], [4.942, 9.901, 22.903], [2.872, 2.502, 18.728], [10.186, 7.503, 20.885], [3.183, 7.844, 18.794], [8.424, 1.062, 19.203], [10.328, 8.891, 16.943], [8.485, 10.267, 17.357], [5.169, 10.246, 17.347], [6.692, 10.23, 21.089], [8.445, 9.908, 22.9], [6.813, 2.362, 18.797], [3.192, 4.974, 21.091], [5.044, 6.301, 19.258], [6.822, 7.753, 18.747], [10.189, 10.229, 21.079], [3.6, 3.889, 17.316], [3.187, 2.253, 20.895], [9.307, 3.315, 16.953], [4.943, 0.844, 21.38], [10.192, 8.757, 22.469], [1.44, 0.841, 21.368], [10.181, 2.257, 20.889], [1.976, 7.949, 14.502], [3.442, 6.711, 17.211], [8.561, 8.848, 18.845], [8.441, 2.215, 22.852], [4.943, 6.092, 21.379], [1.474, 1.062, 19.245], [3.194, 8.755, 22.473], [6.703, 7.508, 20.894], [3.196, 7.501, 20.89], [3.194, 10.226, 21.082], [4.936, 4.653, 22.911], [3.209, 9.507, 17.416], [6.395, 3.941, 17.692], [1.442, 7.46, 22.838], [6.836, 1.081, 17.207], [5.007, 5.456, 17.417], [8.395, 5.012, 17.578], [8.452, 7.464, 22.851], [6.692, 4.98, 21.097], [4.928, 9.96, 15.418], [8.44, 0.848, 21.374], [1.442, 6.087, 21.372], [3.37, 4.041, 15.323], [4.935, 2.21, 22.856], [8.455, 3.674, 19.203], [4.948, 7.461, 22.849], [8.442, 4.658, 22.907], [10.191, 4.974, 21.086], [5.096, 8.88, 18.923], [6.698, 8.758, 22.479], [10.188, 3.504, 22.478], [1.443, 9.901, 22.893], [2.77, 7.93, 11.584], [1.902, 6.207, 12.565], [6.648, 9.272, 14.368], [6.81, 6.418, 17.116], [9.106, 2.632, 14.877], [1.856, 5.227, 15.051], [9.015, 5.471, 12.475], [0.671, 2.342, 14.822], [1.356, 8.865, 19.009], [4.84, 1.443, 18.939], [3.193, 9.129, 15.338], [5.239, 8.657, 12.515], [6.664, 5.932, 15.122], [2.557, 8.902, 8.799], [10.455, 9.012, 14.814], [1.355, 5.284, 17.76]]}, "structure_after_r2SCAN": {"cell_angstrom": [10.5, 10.5, 28.0], "elements": "Si O Si O O O O O O Si O O O O Si Si O Si O Si O O O O Si O Si Si O O Si O O Si Si Si O O O Si O Si O O O Si Si Si Si O O O O O O O O O O O Si Si O O Si O O Si O O O O O O O Hf Hf O O Hf O O O Hf O O Hf O Hf O O Hf O Hf O O Hf Hf O O Hf O O Hf O O O O Hf Hf Hf O O O O O Hf O Hf O O O O O O O O Hf Hf O O O Hf Hf Hf O O O O O O Hf Hf O Dy O Dy O Dy O O O O O Li O Li Li Dy Li", "tags": "0001010000110101000111100111100111110110010100100001100100011101111000111121211111212121212121111122121121212222111221222221121112212212122212221111111111111111", "positions_angstrom": [[9.522, 5.212, 6.312], [1.116, 10.161, 7.522], [8.882, 2.516, 6.305], [3.481, 2.357, 14.12], [2.77, 6.05, 5.479], [8.306, 2.358, 12.782], [8.828, 3.955, 5.528], [6.67, 3.954, 8.878], [2.35, 8.626, 5.597], [1.227, 9.735, 5.933], [2.532, 1.842, 16.419], [5.093, 5.306, 14.788], [7.623, 1.512, 6.038], [4.193, 8.268, 9.907], [9.323, 7.994, 6.251], [3.489, 4.395, 9.013], [2.025, 3.406, 5.217], [4.542, 7.228, 8.762], [2.175, 1.933, 7.268], [2.188, 1.63, 14.78], [8.585, 0.767, 10.572], [0.773, 1.914, 9.384], [1.889, 10.522, 14.908], [5.944, 7.46, 7.944], [6.15, 8.318, 6.564], [2.129, 9.951, 11.976], [9.788, 5.014, 11.008], [10.32, 7.748, 9.384], [2.71, 0.243, 9.439], [8.635, 5.38, 7.679], [1.447, 2.0, 5.81], [6.63, 9.566, 10.113], [6.443, 2.244, 10.786], [5.691, 9.831, 11.432], [9.013, 6.282, 13.764], [1.363, 2.978, 10.518], [1.71, 0.561, 5.09], [4.322, 3.07, 9.388], [4.49, 0.383, 11.185], [3.375, 7.465, 6.048], [9.518, 6.581, 5.469], [7.608, 1.518, 11.657], [7.717, 8.217, 6.144], [4.353, 5.725, 9.357], [3.365, 7.484, 7.673], [2.111, 4.739, 6.193], [1.654, 6.505, 13.918], [8.258, 4.146, 8.655], [6.875, 0.624, 7.204], [3.033, 4.495, 7.489], [9.944, 7.774, 7.758], [6.792, 0.229, 12.368], [2.365, 2.046, 11.389], [5.924, 9.937, 6.656], [8.842, 2.826, 7.903], [9.179, 8.799, 9.938], [4.935, 7.755, 5.592], [0.576, 4.932, 6.691], [10.242, 9.147, 5.563], [1.297, 8.13, 9.864], [8.142, 10.0, 9.645], [5.87, 2.652, 9.345], [5.98, 1.523, 8.196], [10.125, 6.262, 10.042], [2.889, 0.54, 11.086], [0.325, 3.82, 11.424], [8.744, 4.158, 10.154], [1.67, 0.915, 8.42], [10.326, 1.927, 5.933], [8.086, 10.448, 8.049], [2.136, 4.232, 9.844], [10.526, 6.918, 13.975], [8.866, 10.509, 14.76], [10.262, 6.329, 16.844], [1.649, 4.855, 22.392], [1.539, 10.486, 17.109], [8.654, 6.3, 20.862], [10.352, 1.205, 16.764], [7.036, 9.28, 16.558], [10.476, 7.717, 18.234], [8.038, 7.567, 13.827], [8.471, 5.2, 14.825], [6.898, 2.464, 20.386], [10.309, 2.728, 18.208], [1.643, 2.412, 22.33], [8.566, 6.531, 18.736], [3.398, 3.707, 21.969], [1.736, 6.632, 18.724], [6.899, 3.714, 21.973], [1.486, 3.852, 18.26], [5.152, 10.106, 22.389], [3.076, 2.728, 18.217], [10.396, 7.707, 20.371], [3.388, 8.073, 18.306], [8.663, 1.253, 18.7], [10.524, 9.118, 16.45], [8.732, 10.442, 16.957], [5.381, 10.509, 16.96], [6.902, 10.434, 20.576], [8.655, 10.112, 22.387], [7.05, 2.604, 18.28], [3.402, 5.178, 20.577], [5.219, 6.494, 18.757], [7.024, 7.942, 18.259], [10.399, 10.433, 20.565], [3.845, 4.081, 16.824], [3.397, 2.457, 20.381], [9.663, 3.594, 16.461], [5.152, 1.049, 20.867], [10.402, 8.961, 21.955], [1.65, 1.046, 20.854], [10.391, 2.461, 20.375], [2.205, 8.022, 14.094], [3.728, 7.059, 16.661], [8.774, 9.035, 18.406], [8.65, 2.419, 22.338], [5.152, 6.296, 20.866], [1.657, 1.294, 18.728], [3.404, 8.959, 21.959], [6.912, 7.712, 20.38], [3.406, 7.706, 20.376], [3.404, 10.43, 20.568], [5.146, 4.858, 22.397], [3.428, 9.795, 17.061], [6.6, 4.18, 17.2], [1.652, 7.664, 22.324], [7.126, 1.336, 16.684], [5.19, 5.696, 16.9], [8.592, 5.231, 17.016], [8.662, 7.668, 22.337], [6.901, 5.185, 20.583], [5.082, 10.212, 15.071], [8.65, 1.053, 20.86], [1.651, 6.292, 20.858], [3.535, 4.207, 14.842], [5.145, 2.414, 22.343], [8.674, 3.86, 18.672], [5.157, 7.665, 22.335], [8.652, 4.862, 22.394], [10.401, 5.179, 20.573], [5.331, 9.095, 18.474], [6.907, 8.962, 21.965], [10.398, 3.708, 21.965], [1.653, 10.106, 22.38], [2.934, 7.947, 11.664], [2.22, 6.035, 12.495], [6.864, 9.411, 14.191], [6.95, 6.682, 16.606], [9.32, 2.372, 14.68], [1.937, 5.362, 15.029], [9.081, 5.57, 12.327], [0.863, 2.311, 14.224], [1.536, 9.082, 18.526], [5.069, 1.665, 18.43], [3.452, 9.21, 14.985], [5.263, 8.665, 12.448], [6.753, 6.116, 14.594], [2.564, 8.896, 8.834], [10.721, 9.233, 14.276], [1.488, 5.471, 17.14]]}, "notes_on_the_results": {"known_limit": "Where our DFT code holds a lanthanide's 4f shell in the core, it uses pslibrary's PAW files with an added f projector. That projector was set by agreement with VASP, so a repeat in VASP isn't wholly independent. "}, "run_times": ["melt and quench of 2 cells with the learned potential PET-MAD, 64 runs (160 atoms): 2,082 to 7,195 s each on 4 vCPUs (AMD EPYC, Intel Xeon).", "r²SCAN relaxation in our DFT code, 128 runs (160 atoms): 103 to 866 s each on 16 vCPUs (AMD EPYC, Intel Xeon).", "HSE06 single point in our DFT code, 4 runs (160 atoms): 633 to 886 s each on 16 vCPUs (AMD EPYC, Intel Xeon)."]}